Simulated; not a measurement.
{"formula": "Ca2YMgTe4", "space_group": "P2/m", "property": "orbital make-up of the electronic states", "method": {"name": "r²SCAN+rVV10, with Löwdin's projections of the states", "program": "our DFT code", "known_error": "In our tests on 61 crystals, our DFT code and VASP agreed within 0.05 eV on a centre and 1 point on a share nine times in ten, but another choice of orbitals often changes a share by 10 to 60% of itself, and typically moves a centre by 0.1 eV, or by 0.3 for an early metal's d and 0.7 for a metal's p."}, "notes": ["Our DFT code projects the states on free atoms' orbitals, made orthogonal by Löwdin's method, and our own script averages over energy, so counts and shares are approximate.", "A shell's centre is the mean energy of the middle 80% of its filled states, over all its element's atoms, and its marks are the means around their 10% and 90% points. Its count includes its share of the bonds, so a formally empty shell has one too.", "Energies are from the Fermi level, and states are counted down to −17 eV. A shell may have gaps between its marks, so its centre is a mean and needn't be a level. Weight in a distant band can pull a mark far out, and the centre too.", "Densities of states are of both spins, and are converged to about 5%, except beside narrow peaks and in dips. Those at the Fermi level are averaged over about 0.1 eV, so beside a steep edge they take in its tail.", "The rest of the states lies in shells that aren't named, such as most elements' outer s, or in no orbital, as between the atoms. Most metals' empty p shells aren't projected on, so their neighbours' counts and shares take in part of that weight.", "The empty d shell of Ca is projected on for the shares, and not for the counts.", "The d shells of Ca and Y are wide enough to take in part of the neighbours' states, so their weight in the filled states and at the Fermi level can be too high.", "These states are calculated without spin–orbit coupling, which would split Te 5p."], "values": {"filled_shells": {"Y 4d": {"electrons_per_atom": 2.2, "centre_eV": null, "lower_mark_eV": null, "upper_mark_eV": -0.2}, "Te 5s": {"electrons_per_atom": 1.8, "centre_eV": -12.59, "lower_mark_eV": -13.0, "upper_mark_eV": -12.0}, "Te 5p": {"electrons_per_atom": 5.1, "centre_eV": -4.17, "lower_mark_eV": -5.6, "upper_mark_eV": -3.1}}, "states_at_the_fermi_level_per_eV_per_atom": 0.32, "mean_states_per_eV_per_atom_in_ranges_from_the_fermi_level": {"−1.5 to 0 eV": 0.083, "−0.3 to 0 eV": 0.26, "0 to 0.3 eV": 0.44, "0 to 1.5 eV": 0.58}, "shares_at_the_fermi_level_percent": {"Y 4d": 52, "Ca 3d": 24, "Te 5p": 6, "Te 5s": 1, "the rest": 17}, "states_at_the_fermi_level_per_eV_per_atom_of_its_element": {"Ca 3d": 0.31, "Y 4d": 1.34, "Te 5s": 0.004, "Te 5p": 0.037}}, "structure": {"cell": {"a": 7.573, "b": 4.341, "c": 7.645, "beta": 109.34}, "sites": [["Ca", "1a", 0, 0, 0], ["Ca", "1f", 0, 0.5, 0.5], ["Y", "1e", 0.5, 0.5, 0], ["Mg", "1g", 0.5, 0, 0.5], ["Te", "2m", 0.2586, 0, 0.7468], ["Te", "2n", 0.2665, 0.5, 0.2619]], "relaxed_in": "r²SCAN+rVV10", "starting_structure": "a calculated one from the Alexandria database"}, "ground_state": {"method": "r²SCAN+rVV10", "program": "our DFT code", "energy_above_hull_meV_per_atom": 63, "magnetic_order": "none"}, "notes_on_the_results": {"notes": ["Part of Y 4d lies far down, among the s bands, which pull its lower mark down to −10.0 eV, and can pull its centre too, which comes out at −3.69 eV, so neither is given as a value.", "Within 1.5 eV of the Fermi level the density of states, per eV and atom and averaged over about 0.1 eV, is highest (0.79) at +1.00 eV. Unaveraged, it is under 0.002, as in a gap or a very light band, from about −2.29 to −0.79 eV."]}, "run_times": {"this_property": ["Our DFT code, r²SCAN+rVV10 single point with density of states, 2 runs (8 atoms, 200 k-points, 1,215-point k-mesh for the density of states): 34 to 40 s each on 16 vCPUs (AMD EPYC).", "Of these, the runs added for the analysis of the shells (methods run: r²SCAN+rVV10) used 9.1 vCPU-minutes.", "Of these, the runs added for the analysis of the Fermi level (methods run: r²SCAN+rVV10) used 11 vCPU-minutes.", "A calculation may also rest on runs that weren't added for it."]}}